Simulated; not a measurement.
{"material": "amorphous Co₈₃Zr₁₇", "nominal_atomic_percent": {"Co": 83.0, "Zr": 17.0}, "how_its_cells_were_made": "The learned potential PET-OMat-S 1.0 cooled 4 melts of about 100 atoms (starting temperature 1600 to 1800 K) at 13 to 14 K/ps, with its pressure corrected to DFT's, to 45% of their starting temperature, and then to 300 K in a few ps. VASP, in r²SCAN at one k-point, with collinear spin from a ferromagnetic start, then relaxed each glass's atoms and volume at 0 K. So fast a quench leaves more disorder than a real glass has, and the composition may really crystallise or unmix.", "cell": "Number 1 of 3. One cell's values scatter about the glass's.", "atoms_in_the_cell": {"Co": 82, "Zr": 17}, "structure": {"method": "A learned potential's quench, relaxed in r²SCAN by VASP.", "cubic_cell_side_angstrom": 10.814, "positions_angstrom": {"Co": [[5.36, 8.5, 1.91], [2.44, 2.9, 9.6], [8.02, 9.62, 7.01], [3.87, 6.86, 3.61], [0.15, 9.99, 0.19], [0.23, 7.92, 5.26], [0.84, 2.96, 5.08], [6.13, 0.01, 10.54], [0.45, 2.92, 10.69], [10.53, 4.19, 6.69], [8.93, 9.45, 9.53], [4.0, 0.1, 1.6], [7.9, 1.58, 0.36], [0.77, 8.04, 1.21], [8.13, 4.27, 6.33], [7.93, 6.22, 4.18], [2.7, 5.61, 8.74], [0.57, 4.7, 9.05], [2.93, 8.31, 8.36], [2.55, 9.58, 10.65], [8.0, 7.37, 9.24], [0.07, 1.1, 3.97], [6.55, 9.2, 8.76], [4.43, 10.27, 8.81], [5.24, 4.26, 7.34], [8.67, 10.31, 0.85], [7.74, 8.15, 2.57], [9.95, 1.01, 10.02], [10.07, 10.02, 5.7], [1.39, 10.04, 4.67], [1.04, 6.46, 7.1], [2.61, 7.06, 10.54], [6.76, 2.53, 7.12], [2.1, 6.23, 2.07], [2.28, 4.71, 0.28], [9.69, 8.07, 7.27], [6.02, 6.47, 2.81], [1.14, 9.17, 7.05], [5.08, 6.74, 8.97], [5.61, 2.11, 0.89], [6.91, 5.07, 8.8], [9.46, 5.78, 8.06], [1.59, 8.05, 3.43], [4.41, 1.83, 8.06], [8.84, 5.51, 10.32], [3.13, 8.41, 1.68], [8.64, 8.27, 4.95], [9.33, 3.25, 1.13], [3.56, 9.56, 3.65], [6.21, 0.28, 6.69], [1.83, 1.15, 0.66], [4.34, 6.35, 1.06], [0.96, 0.88, 6.28], [10.17, 10.54, 8.0], [10.52, 1.19, 1.61], [3.4, 2.74, 1.21], [7.23, 3.93, 0.16], [5.05, 2.42, 3.14], [7.28, 2.95, 2.4], [7.7, 10.42, 4.76], [0.31, 2.34, 8.06], [4.0, 1.16, 10.29], [8.1, 5.49, 1.94], [5.13, 0.4, 4.38], [3.45, 4.48, 2.65], [2.73, 8.21, 5.56], [5.02, 8.53, 7.22], [1.62, 10.21, 2.18], [4.79, 2.25, 5.74], [1.08, 3.32, 2.25], [7.01, 1.96, 4.63], [7.75, 0.6, 8.73], [7.04, 8.73, 0.27], [5.6, 4.44, 1.76], [6.24, 2.22, 9.4], [9.21, 7.75, 0.71], [3.51, 3.97, 4.86], [9.67, 6.13, 5.7], [6.6, 6.4, 0.3], [10.04, 6.85, 3.2], [8.74, 1.32, 3.1], [4.68, 8.5, 10.41]], "Zr": [[3.9, 6.25, 6.45], [1.36, 5.52, 4.56], [2.49, 3.38, 7.1], [2.62, 1.57, 3.58], [6.05, 4.48, 4.6], [0.3, 7.75, 9.38], [9.42, 3.88, 3.84], [5.76, 8.56, 4.74], [4.65, 4.26, 10.04], [6.61, 10.78, 2.38], [8.86, 3.21, 8.98], [9.1, 1.57, 6.21], [9.98, 9.53, 2.99], [1.75, 0.35, 8.88], [10.74, 5.46, 1.04], [3.52, 10.64, 6.3], [7.17, 6.8, 6.83]]}}, "density": {"method": "The volume that VASP's r²SCAN gave after the learned potential's quench.", "known_error": "Against 31 measured amorphous metals it was 3% high on average, and its root-mean-square error in a change was 9%.", "g_per_cm3": 8.38}}